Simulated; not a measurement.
{"material": "amorphous Ti₆₃Hf₂₇Mg₁₀ oxide", "family": "amorphous high-κ oxides", "design": {"base": "Ti", "second": "Mg", "second_percent": 10, "third": "Hf", "third_percent": 27, "fourth": null, "fourth_percent": 0, "nitrogen": 0}, "nominal_atomic_percent": {"Hf": 9.31, "Mg": 3.45, "O": 65.52, "Ti": 21.72}, "method": "One cell of this glass, which learned potentials quenched from the melt and DFT then relaxed. One cell's values scatter about the glass's. Springs kept the hot anions from pairing. So fast a quench leaves more disorder than a real glass has, and the composition may really crystallise or unmix. VASP then calculated the cells in r²SCAN+rVV10 at one k-point, without spin. A cell counts as relaxed if no force is over 0.15 eV/Å. A learned potential proposes how the ions follow a strain or a field, and directions in which it slides are pinned. That can leave one cell's modulus a fifth too high. The moduli are Voigt's averages, an upper bound. Neighbours are counted within 1.32 times the cation's usual distance to its three nearest anions, and their means are over the cations. The mean bond length averages each kind of bond's median. The formation energy is from the elements' crystals and molecules, whose runs had their own cutoff and k-meshes, with no correction. The electrons' responses are plain r²SCAN's. The spectrum is of independent electrons on a finer mesh, with the empty bands raised by HSE06's shift. Tauc's line is fitted where α is 30,000 to 200,000 per cm, and no gap is given where it ends well below the cells' lowest transitions. The index is at 633 nm, from ε∞ in a finite field, with that spectrum's dispersion.", "check_against_measurements": {"summary": "Against measurements on dense films and bulk glasses of oxides and oxynitrides, this method's mean error, and its root-mean-square error in a change, were: density 1% low and 5% (45 cases); Young's modulus 18% low and 21% (29 cases); index 1% high and 3% (34 cases); dielectric constant κ 3% low and 37% (76 cases); Tauc gap 13% low and 23% (31 cases, and 1 with no value). Over amorphous materials of all sorts, they were 1% high and 2% for 50 bond lengths, and 1% high and 13% for 53 coordination numbers. No formation energy or thermal conductivity was compared.", "properties": {"density": {"bar": "met", "least_change_taken_as_resolved": "12%"}, "Young's modulus": {"bar": "missed, with an error in a change of 21% (23% among films), against a bar of 11% and 64% for predicting no change", "least_change_taken_as_resolved": "26%"}, "refractive index": {"bar": "missed, with an error in a change of 4.1% among films, against a bar of 3.5% and 19% for predicting no change", "least_change_taken_as_resolved": "7%"}, "dielectric constant κ": {"bar": "missed, with an error in a change of 37% (45% among films), against a bar of 15% and 90% for predicting no change", "least_change_taken_as_resolved": "57%"}, "Tauc gap": {"bar": "missed, with an error in a change of 23%, against a bar of 9% and 39% for predicting no change", "least_change_taken_as_resolved": "26%"}, "mean bond length": {"bar": "missed, with an error in a change of 2.7% among films, against a bar of 2% and 22% for predicting no change", "least_change_taken_as_resolved": "4%"}, "mean coordination number": {"bar": "missed, with an error in a change of 13% (15% among films), against a bar of 10% and 69% for predicting no change", "least_change_taken_as_resolved": "17%"}}}, "atoms_in_the_cell": {"Hf": 9, "Mg": 3, "O": 65, "Ti": 22}, "density_g_per_cm3": 5.566, "youngs_modulus_gpa": 142.004, "mean_coordination": 5.735, "mean_bond_length_angstrom": 1.991, "formation_energy_ev_per_atom": -3.401, "static_dielectric_constant": 25.401, "refractive_index": 2.29, "tauc_gap_ev": 4.164, "bulk_modulus_gpa": 131.306, "shear_modulus_gpa": 53.799, "electronic_dielectric_constant": 4.983, "hse06_gap_between_levels_at_gamma_ev": 4.299, "failures": [], "structure_from_the_learned_potential": {"cubic_cell_side_angstrom": 10.424, "positions_angstrom": {"Hf": [[5.629, 5.347, 3.445], [8.579, 8.331, 8.352], [1.802, 0.192, 10.325], [7.594, 5.236, 8.988], [6.458, 3.502, 6.567], [5.352, 0.362, 1.543], [0.301, 4.374, 3.894], [3.567, 0.642, 7.4], [2.575, 7.028, 4.163]], "Mg": [[0.779, 5.388, 6.889], [4.291, 5.683, 8.888], [0.007, 8.345, 5.326]], "O": [[6.033, 8.909, 1.965], [7.281, 1.852, 5.611], [2.117, 10.083, 6.003], [4.314, 0.628, 3.286], [8.086, 9.844, 7.127], [0.106, 1.348, 9.499], [5.989, 5.56, 10.352], [3.646, 4.268, 10.172], [4.534, 6.7, 2.179], [6.554, 4.059, 2.087], [8.693, 8.969, 2.364], [7.013, 10.0, 4.466], [3.172, 4.403, 7.638], [3.068, 8.644, 2.971], [2.199, 6.336, 0.773], [6.997, 4.699, 4.968], [1.479, 8.645, 0.552], [7.036, 0.436, 0.327], [9.271, 6.53, 9.122], [7.078, 6.613, 2.359], [3.892, 7.31, 7.73], [4.936, 3.055, 5.108], [7.93, 6.568, 7.19], [6.283, 7.042, 4.662], [4.129, 4.148, 2.249], [1.612, 7.154, 5.948], [1.862, 5.532, 3.121], [3.641, 9.907, 0.714], [4.962, 1.96, 0.296], [5.855, 5.101, 7.684], [0.175, 0.069, 1.375], [2.161, 1.628, 1.225], [0.585, 3.709, 7.994], [1.767, 0.631, 3.713], [2.485, 9.582, 8.507], [8.212, 3.747, 7.69], [1.354, 6.51, 8.623], [0.004, 8.476, 7.403], [9.191, 2.06, 1.507], [0.738, 7.997, 3.501], [10.084, 6.824, 1.246], [8.159, 1.443, 8.916], [9.023, 4.6, 0.039], [2.682, 1.725, 8.964], [4.094, 5.659, 4.988], [6.463, 1.575, 2.818], [9.871, 1.521, 6.652], [8.649, 7.773, 4.718], [1.726, 4.409, 5.4], [9.024, 4.563, 2.877], [6.064, 8.299, 7.086], [6.836, 3.324, 9.989], [9.968, 10.22, 4.918], [0.146, 2.388, 4.222], [1.199, 4.245, 10.364], [1.083, 3.514, 2.219], [3.935, 8.317, 5.191], [5.365, 2.188, 7.766], [5.12, 10.312, 8.709], [9.781, 5.415, 5.463], [9.236, 9.343, 9.934], [6.821, 7.904, 9.591], [4.393, 7.607, 10.214], [2.522, 2.11, 6.249], [4.588, 0.325, 5.673]], "Ti": [[8.347, 3.701, 1.51], [1.769, 7.999, 7.693], [0.885, 1.058, 5.364], [5.24, 8.505, 8.704], [2.199, 3.477, 8.996], [7.367, 8.422, 3.428], [5.998, 7.213, 1.018], [9.658, 2.409, 8.167], [2.454, 4.653, 1.454], [3.282, 3.777, 5.908], [5.809, 1.32, 4.424], [3.15, 8.061, 1.142], [5.006, 7.227, 6.091], [6.308, 1.609, 9.322], [10.415, 8.484, 1.919], [0.764, 1.65, 2.347], [3.287, 10.027, 4.38], [8.343, 0.3, 5.672], [0.222, 5.924, 10.24], [5.268, 3.783, 0.688], [8.955, 0.597, 0.115], [8.105, 6.183, 5.464]]}}, "structure_relaxed_by_dft": {"cubic_cell_side_angstrom": 10.402, "positions_angstrom": {"Hf": [[5.606, 5.317, 3.431], [8.582, 8.313, 8.352], [1.804, 0.189, 10.292], [7.562, 5.226, 8.95], [6.461, 3.492, 6.541], [5.327, 0.358, 1.524], [0.3, 4.355, 3.924], [3.574, 0.659, 7.374], [2.571, 7.018, 4.15]], "Mg": [[0.787, 5.387, 6.9], [4.28, 5.671, 8.868], [0.011, 8.309, 5.319]], "O": [[6.013, 8.889, 1.965], [7.283, 1.851, 5.588], [2.118, 10.058, 5.994], [4.308, 0.629, 3.264], [8.064, 9.811, 7.121], [0.107, 1.338, 9.483], [5.969, 5.556, 10.328], [3.633, 4.257, 10.15], [4.518, 6.683, 2.187], [6.551, 4.041, 2.061], [8.674, 8.955, 2.369], [6.998, 9.978, 4.456], [3.161, 4.402, 7.631], [3.047, 8.639, 2.958], [2.19, 6.318, 0.795], [6.988, 4.701, 4.95], [1.47, 8.624, 0.533], [7.017, 0.427, 0.319], [9.255, 6.493, 9.085], [7.059, 6.59, 2.34], [3.876, 7.281, 7.701], [4.948, 3.059, 5.073], [7.874, 6.584, 7.18], [6.262, 7.036, 4.632], [4.123, 4.131, 2.254], [1.622, 7.136, 5.941], [1.844, 5.509, 3.133], [3.641, 9.87, 0.681], [4.952, 1.959, 0.294], [5.828, 5.099, 7.641], [0.179, 0.068, 1.383], [2.164, 1.632, 1.207], [0.584, 3.714, 7.993], [1.779, 0.64, 3.714], [2.511, 9.554, 8.484], [8.206, 3.751, 7.651], [1.368, 6.485, 8.62], [0.012, 8.441, 7.392], [9.177, 2.06, 1.509], [0.728, 7.962, 3.491], [10.045, 6.805, 1.23], [8.14, 1.453, 8.91], [8.971, 4.572, 0.039], [2.68, 1.716, 8.939], [4.078, 5.629, 4.969], [6.461, 1.564, 2.791], [9.87, 1.513, 6.657], [8.625, 7.764, 4.711], [1.72, 4.407, 5.415], [9.013, 4.605, 2.898], [6.015, 8.32, 7.058], [6.75, 3.339, 9.86], [9.958, 10.182, 4.929], [0.121, 2.371, 4.231], [1.188, 4.222, 10.368], [1.086, 3.491, 2.253], [3.926, 8.289, 5.176], [5.334, 2.177, 7.712], [5.119, 10.312, 8.691], [9.773, 5.431, 5.484], [9.23, 9.314, 9.94], [6.794, 7.905, 9.558], [4.37, 7.561, 10.176], [2.524, 2.113, 6.22], [4.589, 0.326, 5.653]], "Ti": [[8.353, 3.713, 1.55], [1.786, 7.981, 7.678], [0.887, 1.062, 5.373], [5.207, 8.501, 8.686], [2.196, 3.471, 8.985], [7.337, 8.401, 3.428], [5.992, 7.206, 1.015], [9.635, 2.41, 8.165], [2.44, 4.626, 1.488], [3.292, 3.791, 5.896], [5.804, 1.32, 4.399], [3.135, 8.023, 1.13], [5.004, 7.201, 6.083], [6.283, 1.598, 9.279], [10.382, 8.463, 1.908], [0.781, 1.628, 2.355], [3.293, 10.001, 4.37], [8.328, 0.287, 5.658], [0.226, 5.895, 10.215], [5.257, 3.779, 0.664], [8.93, 0.599, 0.137], [8.089, 6.177, 5.458]]}}, "run_times": ["melt and quench on the learned potential PET-MAD-S 1.6 (with VASP's single points, to correct its pressure), 6 runs (98 to 102 atoms): 6,220 to 6,700 s each on 4 vCPUs (AMD EPYC).", "r²SCAN+rVV10 relaxation in VASP, 6 runs (98 to 102 atoms): 488 to 1,213 s each on 16 vCPUs (AMD EPYC, Intel Xeon).", "r²SCAN response to a field in VASP, 4 runs (98 to 102 atoms): 767 to 2,042 s each on 16 vCPUs (AMD EPYC, Intel Xeon).", "r²SCAN+rVV10 force constants in VASP, 4 runs (98 to 102 atoms): 371 to 873 s each on 16 vCPUs (AMD EPYC).", "r²SCAN+rVV10 elastic constants in VASP, 6 runs (98 to 102 atoms): 841 to 1,990 s each on 16 vCPUs (AMD EPYC, Intel Xeon).", "HSE06 levels in VASP, 4 runs (98 to 102 atoms): 160 to 330 s each on 16 vCPUs (AMD EPYC, Intel Xeon).", "r²SCAN optical spectrum in VASP, 4 runs (98 to 102 atoms): 451 to 709 s each on 16 vCPUs (AMD EPYC, Intel Xeon)."]}